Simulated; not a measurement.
{"formula": "La2Ni", "space_group": "P-62m", "property": "relaxed structure and formation energy", "method": {"name": "r²SCAN", "program": "dft", "known_error": "On alloys and other crystals with few anions or none in our tests, it missed measured formation enthalpies by 0.05 eV per atom and volumes by 1.5% on average. Its competing phases and elements may have used any of our builds. Put on one zero, their energies agreed within 0.13 meV per atom in nine of ten, but about one magnetic run in fifty ended in another state."}, "notes": ["A learned potential took the relaxation's first steps, and DFT finished it. No distortion of lower symmetry was looked for, except any that an order of spins or orbitals brings, so the crystal may be unstable against one.", "The hull is built from a list of measured and predicted phases of these elements, in the same method. Most of those were relaxed by a learned potential and then loosely by DFT, which in a few left the potential's cell as it was.", "In our tests the cohesive energies of 22 transition metals missed by 0.4 eV per atom on average, and a compound carries its elements' errors in proportion.", "The states at the Fermi level are averaged over about 0.1 eV.", "A label such as La1 counts that element's sites, in the structure's order.", "The formation energy is relative to double hcp La and ferromagnetic fcc Ni."], "structure": {"cell": {"a": 7.425, "c": 5.082}, "sites": [["La", "3f", 0.3827, 0, 0], ["La", "3g", 0.7134, 0, 0.5], ["Ni", "1a", 0, 0, 0], ["Ni", "2d", "1/3", "2/3", 0.5]], "relaxed_in": "r²SCAN", "before_relaxation": {"source": "a calculated one from the Alexandria database", "space_group": "P-62m", "cell": {"a": 7.489, "c": 5.026}, "sites": [["La", "3f", 0.3889, 0, 0], ["La", "3g", 0.7186, 0, 0.5], ["Ni", "1a", 0, 0, 0], ["Ni", "2d", "1/3", "2/3", 0.5]]}}, "values": {"formation_energy_eV_per_atom": -0.167, "energy_above_hull_meV_per_atom": 44, "cohesive_energy_eV_per_atom": 4.34, "band_gap_eV": 0.0, "states_at_fermi_level_per_eV_per_atom": 1.1, "unenhanced_sommerfeld_coefficient_mJ_per_K2_per_mol_of_atoms": 2.59, "density_g_per_cm3": 6.91, "volume_Å3_per_atom": 26.96, "magnetic_order": "none", "dimensions_of_bonding": 3, "is_polar": false, "nearest_neighbours_Å": {"La–Ni": 2.67}, "neighbours": {"La1": "5 Ni (1 at 2.84 and 4 at 3.44 Å) and 10 La (2 at 3.53, 4 at 3.61 and 4 at 4.01 Å)", "La2": "4 Ni (2 at 2.67 and 2 at 3.31 Å, the nearest two 107° apart) and 8 La (2 at 3.53, 4 at 3.61 and 2 at 3.69 Å) [distorted cuboctahedron]", "Ni1": "9 La (3 at 2.84 and 6 at 3.31 Å)", "Ni2": "9 La (3 at 2.67 and 6 at 3.44 Å)"}, "lowest_mixture_of_other_formulas": [{"formula": "La7Ni3", "space_group": "P6_3mc", "share_of_atoms": 0.833, "formation_energy_eV_per_atom": -0.2, "structure_is_from": "the Materials Project"}, {"formula": "LaNi", "space_group": "Cmcm", "share_of_atoms": 0.167, "formation_energy_eV_per_atom": -0.264, "structure_is_from": "the Materials Project"}], "energy_above_that_mixture_meV_per_atom": 44}, "notes_on_the_results": {"notes": ["Another structure of this formula, one from Alexandria in space group C2/m, lies 27 meV per atom below the crystal. That structure has a formation energy of −0.194 eV per atom and 28.1 Å³ per atom, and is listed with 6 atoms in its primitive cell. On its own mesh of k-points, that structure's gap is zero in r²SCAN.", "No lower state came from starting with parallel or opposed spins."]}, "run_times": {"relaxation_and_ground_state": ["The learned potential PET-OMat, first guess at the structure, which DFT may not use (9 atoms): 9 s on 4 vCPUs (AMD EPYC).", "r²SCAN single point, 18 runs (9 atoms): from 20 s (175 k-points, light settings) to 70 s (175 k-points, spin-polarised, light settings) on 4 vCPUs (Intel Xeon), summing to 13 min.", "r²SCAN single point, 3 runs (18 atoms, spin-polarised, light settings): from 23 s (100 k-points) to 39 s (126 k-points) on 16 vCPUs (Intel Xeon), summing to 91 s.", "r²SCAN relaxation (9 atoms, 200 k-points, 5 steps): 64 s on 4 vCPUs (Intel Xeon).", "r²SCAN single point with band energies (9 atoms, 216 k-points, bands at 104 k-points): 10 s on 16 vCPUs (AMD EPYC).", "Together these used 83 vCPU-minutes."]}}